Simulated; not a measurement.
{"formula": "Sr3LaY3Te8", "space_group": "R-3m", "property": "optical response and colour of a metal", "method": {"name": "r²SCAN+rVV10", "program": "dft", "known_error": "In our tests on 21 metals, its reflectance near 633 nm missed the measured one by 4 percentage points in the median, but by 19 to 28 in copper, TiN and AuAl₂, and in an earlier test by 38 in VN."}, "notes": ["The spectrum is that of independent particles, without local fields or spin–orbit coupling. The free electrons' damping isn't calculated, but taken as 0.1 eV. The transitions between bands are smeared by 0.1 eV, and their lifetimes, which would smooth peaks and dips, are left out.", "A reflectance is a flat surface's at normal incidence, and the colour is that of its mirror reflection in daylight. They and ε are means over polarisations. The film is free-standing and has that mean ε, and the sunlight is AM1.5G. The sphere is far smaller than the wavelength, and a value for a range is a mean over photon energy.", "r²SCAN+rVV10 misplaces the f levels of La, so the transitions from or to them are unreliable.", "The lowest plasmon is taken as the first energy at which ε₁ rises through zero with an ε₂ under 2, or under 5 if that zero is sharp. The strongest peak of energy loss can lie far higher."], "values": {"unscreened_plasma_energy_of_free_electrons_eV": 2.87, "least_unscreened_plasma_energy_over_polarisations_eV": 2.59, "polarisation_of_plasmon_and_onset": "across c", "lowest_plasmon_eV": 1.17, "interband_onset_eV": null, "width_of_clear_window_above_plasmon_eV": 1.21, "reflectance_percent": {"450 nm": 29, "550 nm": 22, "633 nm": 18, "650 nm": 17}, "permittivity_at_633_nm": {"ε1": 6.0, "ε2": 1.0}, "interband_ε2": {"0.5 eV": 4.2, "0.75 eV": 0.67, "1 eV": 0.33, "1.25 eV": 0.61, "1.5 eV": 0.48, "2 eV": 0.9, "3 eV": 5.1, "5 eV": 9.6}, "colour_CIELAB": {"L*": 54, "a*": -3, "b*": -11, "C*": 12}, "sunlight_absorbed_by_an_opaque_piece_percent": 72, "daylight_through_a_10_nm_film_percent": 79, "width_of_hyperbolic_range_eV": 0.05, "absorption_of_a_small_sphere_in_water_um2_per_um3": {"400 to 700 nm": 5.8, "700 to 1350 nm": 10}, "mean_interband_ε2_from_800_to_2500_nm": 0.81}, "structure": {"cell": {"a": 8.9, "c": 22.595}, "sites": [["Sr", "9d", 0.5, 0, 0.5], ["La", "3a", 0, 0, 0], ["Y", "9e", 0.5, 0, 0], ["Te", "6c", 0, 0, 0.256], ["Te", "18h", 0.1587, 0.8413, 0.5867]], "relaxed_in": "r²SCAN+rVV10", "starting_structure": "a calculated one from the Alexandria database"}, "ground_state": {"method": "r²SCAN+rVV10", "program": "dft", "energy_above_hull_meV_per_atom": 41, "magnetic_order": "none"}, "notes_on_the_results": {"notes": ["The free electrons' plasma energy is 2.87 eV (3.0 across c and 2.6 along c). The plasmon is given for light polarised across c, where the crystal conducts best. With the transitions between bands, the lowest plasmon lies at 1.17 eV, where that polarisation's ε₁ rises through zero and ε₂, with the free electrons' part, is 0.91. By axis, the lowest plasmons are: 1.17 eV across c and 0.98 eV along c.", "Up to 8 eV, the mean ε₂ of the transitions between bands has local peaks of 5.8 at 2.8 eV and 9.6 at 5.0 eV. For light polarised across c, the ε₂ of the transitions between bands is already over 1 at 0.3 eV, the lowest energy that is looked at, so no onset is given. But it falls under 1 higher up. Counting only energies below 5 eV, it stays there longest from 0.71 eV, and that stretch ends at 2.38 eV. It stays under 1 from the plasmon up to 2.38 eV, which is a clear window of 1.21 eV.", "Between 0.5 and 5 eV, a small sphere of it in water absorbs with its most prominent peak at 0.98 eV, where its cross-section for each volume is 55 μm² per μm³ and ε is −3.3 + 1.3i for the polarisation that absorbs most. The sphere's plasmon needs ε₁ near −3.5 and a small ε₂.", "From 1.04 eV to 1.09 eV the crystal is hyperbolic: ε₁ is negative for one polarisation and positive for another, and in both larger in size than ε₂. The loss matters least at 1.07 eV, where ε is −1.5 + 1.1i across c and 1.4 + 1.1i along c. Its lower end is set by the positive ε₁, and just beyond it ε is 0.84 + 0.99i along c. Its upper end is set by the negative ε₁, and just beyond it ε is −1.0 + 1.0i across c.", "The remaining notes are on the crystal's structure and ground state.", "The ground state's Fermi level lies about 0.8 eV above a gap of about 1.1 eV, with 2 electrons between them for every 15 atoms."]}, "run_times": {"this_property": ["r²SCAN+rVV10 single point with independent-particle optics (15 atoms, 5×5×5 k-mesh, 282 bands, k·p interpolation between the k-points): 80 s on 16 vCPUs (Intel Xeon)."]}}